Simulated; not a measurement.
{"formula": "Ni8Al2As", "space_group": "Immm", "property": "orbital make-up of the electronic states", "method": {"name": "r²SCAN, with Löwdin's projections of the states", "program": "our DFT code", "known_error": "In our tests on 61 crystals, our DFT code and VASP agreed within 0.05 eV on a centre and 1 point on a share nine times in ten, but another choice of orbitals often changes a share by 10 to 60% of itself, and typically moves a centre by 0.1 eV, or by 0.3 for an early metal's d and 0.7 for a metal's p."}, "notes": ["Our DFT code projects the states on free atoms' orbitals, made orthogonal by Löwdin's method, and our own script averages over energy, so counts and shares are approximate.", "A shell's centre is the mean energy of the middle 80% of its filled states, over all its element's atoms, and its marks are the means around their 10% and 90% points. Its count includes its share of the bonds, so a formally empty shell has one too.", "Energies are from the Fermi level, and states are counted down to −12 eV, or −17 for Al 3p, As 4s and As 4p. A shell may have gaps between its marks, so its centre is a mean and needn't be a level. Weight in a distant band can pull a mark far out, and the centre too.", "Densities of states are of both spins, and are converged to about 5%, except beside narrow peaks and in dips. Those at the Fermi level are averaged over about 0.1 eV, so beside a steep edge they take in its tail.", "The rest of the states lies in shells that aren't named, such as most elements' outer s, or in no orbital, as between the atoms. Most metals' empty p shells aren't projected on, so their neighbours' counts and shares take in part of that weight."], "structure": {"cell": {"a": 4.046, "b": 5.156, "c": 12.217}, "sites": [["Ni", "4g", 0, 0.2584, 0], ["Ni", "4i", 0, 0, 0.1799], ["Ni", "8l", 0, 0.2395, 0.3544], ["Al", "4j", 0.5, 0, 0.3151], ["As", "2b", 0, 0.5, 0.5]], "relaxed_in": "r²SCAN", "starting_structure": "a calculated one from the Alexandria database"}, "values": {"filled_shells": {"Ni 3d": {"electrons_per_atom": 8.9, "centre_eV": -1.93, "lower_mark_eV": -3.7, "upper_mark_eV": -0.6}, "Al 3p": {"electrons_per_atom": 2.6, "centre_eV": -3.97, "lower_mark_eV": -7.1, "upper_mark_eV": -1.5}, "As 4s": {"electrons_per_atom": 1.6, "centre_eV": -12.89, "lower_mark_eV": -13.5, "upper_mark_eV": -7.0}, "As 4p": {"electrons_per_atom": 3.8, "centre_eV": -5.47, "lower_mark_eV": -7.4, "upper_mark_eV": -2.1}}, "states_at_the_fermi_level_per_eV_per_atom": 0.57, "mean_states_per_eV_per_atom_in_ranges_from_the_fermi_level": {"−1.5 to 0 eV": 1.82, "−0.3 to 0 eV": 0.7, "0 to 0.3 eV": 0.55, "0 to 1.5 eV": 0.4}, "shares_at_the_fermi_level_percent": {"Ni 3d": 77, "Al 3p": 9, "As 4p": 5, "the rest": 9}, "states_at_the_fermi_level_per_eV_per_atom_of_its_element": {"Ni 3d": 0.6, "Al 3p": 0.28, "As 4s": 0.028, "As 4p": 0.29}}, "ground_state": {"method": "r²SCAN", "program": "our DFT code", "energy_above_hull_meV_per_atom": 92, "magnetic_order": "none"}, "notes_on_the_results": {"notes": ["Within 1.5 eV of the Fermi level the density of states, per eV and atom and averaged over about 0.1 eV, is highest (2.77) at −1.10 eV. Within 1.5 eV of the Fermi level it is lowest (0.30) at the upper end of that range."]}, "run_times": {"this_property": ["Our DFT code, r²SCAN single point with density of states (11 atoms, 9×9×9 k-mesh, 17×17×17 k-mesh for the density of states): 50 s on 16 vCPUs (AMD EPYC)."]}}